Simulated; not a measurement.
{"formula": "NSe2", "space_group": "P1", "property": "spin–orbit splittings at the band edges", "method": {"name": "r²SCAN with spin–orbit coupling", "program": "dft", "known_error": "In our tests on 11 semiconductors with no atom heavier than tellurium, r²SCAN's split-off energies were typically 5% under the measured ones (in Carrier and Wei, arXiv:cond-mat/0403409), while its gaps are usually too narrow, and its spin splittings have had only one test against measurement (Sakano et al., arXiv:1205.3005)."}, "notes": ["The bands, and so the gap, were made self-consistent with spin–orbit coupling, with no atom moved.", "Coordinates of k are in the reciprocal axes of the conventional cell.", "The remaining notes are on the crystal's structure and ground state.", "The gap in r²SCAN+rVV10 is typically 20 to 30% too narrow, by our tests."], "caution": "The crystal's structure or ground state is in some doubt; see the notes after the results.", "values": {"r²SCAN_gap_without_the_coupling_eV": 1.17, "r²SCAN_gap_with_the_coupling_eV": 1.12, "valence_top_at": "near k = (0.02, 0.02, 0.48)", "conduction_bottom_at": "near k = (0, 0, 0.33)", "valence_spin_splitting_meV": 22, "valence_spin_splitting_coefficient_α_eV_Å": 0.44, "conduction_spin_splitting_meV": 95, "conduction_spin_splitting_coefficient_α_eV_Å": 0.47}, "structure": {"cell": {"a": 4.513, "b": 5.789, "c": 7.069, "alpha": 68.32, "beta": 78.97, "gamma": 90.04}, "sites": [["N", "1a", 0, 0, 0], ["N", "1a", 0.2155, 0.1086, 0.9667], ["Se", "1a", 0.3373, 0.0648, 0.4414], ["Se", "1a", 0.5075, 0.734, 0.6882], ["Se", "1a", 0.6919, 0.4179, 0.2838], ["Se", "1a", 0.8654, 0.5264, 0.5298]], "relaxed_in": "r²SCAN+rVV10", "starting_structure": "a calculated one from the Open Quantum Materials Database"}, "ground_state": {"method": "r²SCAN+rVV10", "program": "dft", "energy_above_hull_meV_per_atom": 62, "magnetic_order": "none"}, "notes_on_the_results": {"notes": ["Without the coupling, neither edge is a threefold level that lies clear of the other bands, so no split-off energy is given.", "Spins at the valence edge: the band's two branches lie 22 meV apart. The edge lies 0.051 Å⁻¹ from the zone-boundary point k = (0, 0, 0.5), where time reversal makes them meet, and 2.9 meV higher than the band there. Near that point they part by 2αk, with a linear coefficient α of 0.44 eV Å along [0 1 0], 0.13 roughly along [3 0 −1], and next to nothing at right angles to both. The edge's offset is partly in a direction with less splitting, and parts the levels only as 0.026 Å⁻¹ would at the largest α. The spins keep mostly to one axis, along [0 1 0]. Their component along it makes up 91% of their squared length, with each direction of k weighted by its splitting squared. Rashba's pattern makes up 0% of the spins' squared length, with the same weights.", "Spins at the conduction edge: the band's two branches lie 95 meV apart. The edge lies 0.163 Å⁻¹ from the zone-boundary point k = (0, 0, 0.5), where time reversal makes them meet, and 45 meV lower than the band there. Near that point they part by 2αk, with a linear coefficient α of 0.47 eV Å roughly along [1 2 −3], 0.13 roughly along [0 1 0], and 0.08 at right angles to both. The spins keep mostly to one axis, roughly along [3 1 −2]. Their component along it makes up 92% of their squared length, with each direction of k weighted by its splitting squared. Rashba's pattern makes up 17% of the spins' squared length, with the same weights.", "The remaining notes are on the crystal's structure and ground state.", "The crystal's relaxation moved far from the starting structure."]}, "run_times": {"this_property": ["r²SCAN single point, 2 runs (6 atoms): 9 s (60 k-points) and 25 s (240 k-points) on 4 vCPUs (AMD EPYC).", "r²SCAN single point with band energies (6 atoms, 60 k-points, bands at 215 k-points): 11 s on 16 vCPUs (AMD EPYC).", "r²SCAN single point with band energies (6 atoms, 60 k-points, bands at 22 k-points): 10 s on 4 vCPUs (AMD EPYC).", "r²SCAN+SOC single point with band energies (6 atoms, 60 k-points, with a search for the band edges over many further k-points): 18 s on 16 vCPUs (AMD EPYC).", "Together these used 11 vCPU-minutes."]}}